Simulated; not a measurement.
{"formula": "MgWB4", "space_group": "P6/mmm", "property": "relaxed structure and formation energy", "method": {"name": "r²SCAN", "program": "dft", "known_error": "On alloys and other crystals with few anions or none in our tests, it missed measured formation enthalpies by 0.05 eV per atom and volumes by 1.5% on average. Its competing phases and elements may have used any of our builds. Put on one zero, their energies agreed within 0.13 meV per atom in nine of ten, but about one magnetic run in fifty ended in another state."}, "notes": ["A learned potential took the relaxation's first steps, and DFT finished it. No distortion of lower symmetry was looked for, except any that an order of spins or orbitals brings, so the crystal may be unstable against one.", "The values with spin–orbit coupling rest on a further run, with no atom moved. All the others leave it out.", "The hull is built from a list of measured and predicted phases of these elements, in the same method. Most of those were relaxed by a learned potential and then loosely by DFT, which in a few left the potential's cell as it was.", "In our tests the cohesive energies of 22 transition metals missed by 0.4 eV per atom on average, and a compound carries its elements' errors in proportion.", "The states at the Fermi level are averaged over about 0.1 eV.", "The formation energy is relative to hcp Mg, bcc W and α-rhombohedral B."], "values": {"formation_energy_eV_per_atom": -0.26, "energy_above_hull_meV_per_atom": 46, "cohesive_energy_eV_per_atom": 6.0, "band_gap_eV": 0.0, "states_at_fermi_level_per_eV_per_atom": 0.13, "unenhanced_sommerfeld_coefficient_mJ_per_K2_per_mol_of_atoms": 0.31, "density_g_per_cm3": 7.7, "volume_Å3_per_atom": 9.04, "magnetic_order": "none", "formation_energy_with_spin_orbit_eV_per_atom": -0.253, "band_gap_with_spin_orbit_eV": 0.0, "states_at_fermi_level_with_spin_orbit_per_eV_per_atom": 0.13, "dimensions_of_bonding": 3, "is_polar": false, "nearest_neighbours_Å": {"B–B": 1.73, "W–B": 2.42, "Mg–B": 2.49}, "neighbours": {"Mg": "12 B at 2.49 Å and 6 Mg at 2.99 Å", "W": "12 B at 2.42 Å and 6 W at 2.99 Å", "B": "3 B at 1.73 Å, 3 W at 2.42 Å and 3 Mg at 2.49 Å"}, "shortest_distances_of_other_pairs_Å": {"Mg–W": 3.49}, "lowest_mixture_of_other_formulas": [{"formula": "Mg2WB6", "space_group": "P6/mmm", "share_of_atoms": 0.75, "formation_energy_eV_per_atom": -0.286, "structure_is_by_analogy": true}, {"formula": "WB2", "space_group": "P6_3/mmc", "share_of_atoms": 0.25, "formation_energy_eV_per_atom": -0.367, "structure_is_from": "our own calculations"}], "energy_above_that_mixture_meV_per_atom": 46}, "structure": {"cell": {"a": 2.994, "c": 6.984}, "sites": [["Mg", "1a", 0, 0, 0], ["W", "1b", 0, 0, 0.5], ["B", "4h", "1/3", "2/3", 0.2575]], "relaxed_in": "r²SCAN", "before_relaxation": {"source": "a calculated one, made by putting other elements into a structure from the Materials Project or the Crystallography Open Database and relaxing it with the learned potential PET-OMat", "space_group": "P6/mmm", "cell": {"a": 3.011, "c": 6.98}, "sites": [["Mg", "1a", 0, 0, 0], ["W", "1b", 0, 0, 0.5], ["B", "4h", "1/3", "2/3", 0.2595]]}}, "notes_on_the_results": {"notes": ["Another structure of this formula, one from OQMD in space group Immm, lies 32 meV per atom below the crystal. That structure has a formation energy of −0.293 eV per atom and 8.8 Å³ per atom, and is listed with 6 atoms in its primitive cell. On its own mesh of k-points, that structure's gap is zero in r²SCAN.", "No moments survive from a start with parallel spins.", "Its electrons could fill whole bands, but these overlap the next by at least 1.26 eV."]}, "run_times": {"relaxation_and_ground_state": ["r²SCAN single point, 4 runs (6 atoms): from 3 s (720 k-points, light settings) to 6 s (256 k-points, spin-polarised) on 4 vCPUs (Intel Xeon), summing to 19 s.", "r²SCAN relaxation (6 atoms, 882 k-points, 6 steps): 8 s on 4 vCPUs (Intel Xeon Platinum 8175M).", "r²SCAN single point with band energies (6 atoms, 1,014 k-points, bands at 320 k-points): 4 s on 16 vCPUs (AMD EPYC).", "r²SCAN single point with density of states (6 atoms, 500 k-points, 4,000-point k-mesh for the density of states): 7 s on 4 vCPUs (Intel Xeon 6975P-C).", "r²SCAN+SOC single point with density of states (6 atoms, 500 k-points, 4,000-point k-mesh for the density of states): 20 s on 4 vCPUs (Intel Xeon 6975P-C).", "Together these used 4.7 vCPU-minutes."]}}